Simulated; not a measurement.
{"formula": "MnPdPtGa", "space_group": "I-4m2", "property": "magnetic ground state among collinear orders", "method": {"name": "r²SCAN", "program": "dft", "known_error": "On metals of V to Ni other than oxides and halides in our tests, it told rightly whether a magnet has a net moment or is an antiferromagnet in 82 of 96, made strong magnets' net moments 14% too large on average, and gave moments to 13 of 22 that have no magnetic order. Its competing phases and elements may have used any of our builds. Put on one zero, their energies agreed within 0.13 meV per atom in nine of ten, but about one magnetic run in fifty ended in another state."}, "notes": ["The moments are spins alone, and a site's is that within a sphere whose radius is about 0.4 of its atom's shortest bond.", "The values with spin–orbit coupling rest on a further run, with no atom moved and the spins started along c. All the others leave it out.", "Plain r²SCAN's moments in the antiferromagnetic metals that we tested were about right where the measured ones are large, but 1 to 2 μB too high where those are about 2 μB or less. Plain r²SCAN also gives moments, small or large, to many metals that have no magnetic order."], "caution": "Some of these results are doubtful; see the notes after them.", "structure": {"cell": {"a": 4.528, "c": 5.733}, "sites": [["Mn", "2a", 0, 0, 0], ["Pd", "2c", 0, 0.5, 0.25], ["Pt", "2d", 0, 0.5, 0.75], ["Ga", "2b", 0, 0, 0.5]], "relaxed_in": "r²SCAN", "starting_structure": "a calculated one from the Alexandria database"}, "values": {"magnetic_order": "antiferromagnetic", "kind_of_order_is_decided_in_this_method": true, "net_moment_μB_per_formula_unit": 0.0, "site_moments_μB": {"Mn": [4.06, -4.06]}, "with_spin_orbit": {"sizes_of_spin_moments_μB": {"Mn": 4.04}}, "without_it_on_the_same_k_points": {"sizes_of_spin_moments_μB": {"Mn": 4.06}}, "list_of_orders": [{"order": "the ground state's order (spins opposed in 2/3 of the Mn–Mn pairs at 4.36 Å and 1/3 at 6.17 Å)", "energy_meV_per_magnetic_atom": -7.5}, {"order": "parallel spins", "energy_meV_per_magnetic_atom": 0}, {"order": "spins opposed in half of the Mn–Mn pairs at 4.36 Å and all at 6.17 Å", "energy_meV_per_magnetic_atom": 6.3}, {"order": "spins opposed in 2/3 of the Mn–Mn pairs at 4.36 Å and none at 6.17 Å", "energy_meV_per_magnetic_atom": 26}]}, "ground_state": {"method": "r²SCAN", "program": "dft", "energy_above_hull_meV_per_atom": 54}, "notes_on_the_results": {"notes": ["By their coarse meshes of k-points, the list's energies can be several meV off.", "In a separate calculation of its elastic constants at 0 K, a strain lowered the structure's energy, so it came out mechanically unstable. These values are for it undistorted.", "The crystal's relaxation began in space group F-43m with 4 atoms in the primitive cell, and didn't keep that symmetry.", "Spins are opposed in half of the Mn–Mn pairs at 4.30 Å and in all at 4.53 Å. The spins form (111) layers 1.4 Å apart, two up and two down. In the usual cubic axes of the undistorted crystal, they are (210) layers.", "This is the lowest state found from four collinear starts. The list's distances and energies, per Mn, are from rougher runs with fewer k-points, on the structure to which parallel spins first relaxed. With the two compared states relaxed and with the full k-points, this state lies 18.5 meV per Mn below parallel spins.", "This order ends lower than in the list, after a relaxation that strains the crystal by up to 7.4%.", "Parallel spins gain 17.4 meV per Mn by a distortion that changes the crystal's symmetry, to which an opposed order led, and the comparison allows for that."]}}